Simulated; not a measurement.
{"series": "Crystals in Pnma with 4 Ge, 4 Sc and 4 X in the primitive cell: Hall coefficients", "what_changes": "the element X, and at times its site or the structure's type", "about": "These values are gathered from the members' own records, and the series may have further members that aren't given here. A pair of members is compared in the methods that have both. The methods disagree on it if two put it in opposite orders, each by more than any stated margin, and it's otherwise too close to tell if one is within that margin. Signs are counted likewise. A percentage is null where the mean size is within the margin. Agreement between methods doesn't show that they're right.", "quantities": [{"quantity": "the mean weak-field Hall coefficient at 295 K, for equal mean free paths, in 1e-10 m³/C", "methods_and_checks": ["Plane-wave PAW DFT, on perfect crystals at zero pressure, some of which may really be disordered, or stable only at another pressure or temperature. The main method is r²SCAN. Every method takes the main one's 0 K lattice. The transport is semiclassical, and the scattering isn't calculated: all states are assumed to have equal paths. The mean is a third of the Hall tensor's trace, and is negative for electrons. Our Hall coefficients missed their lab check, which was fixed beforehand for equal paths. In 15 nonmagnetic compounds at room temperature, two of them silicides and none an aluminide, the main method's differed from the measured ones by a median 59%, with one sign wrong, and 5 of 14 elements' signs were wrong too. For equal times the compounds' differed by 57%, with no sign wrong. With the phonons' own scattering they differed by 39%, with no sign wrong, in the 14 that gave a value. Most of the measurements are of films or were read off figures, and three doubtful ones were left out. Other studies of three of our worst misses, which we looked for only afterwards, differ from those used by up to tenfold and lie nearer to ours, so these figures may overstate our errors up to twofold."], "members": [{"member": "ScNiGe (Pnma)", "note": "In HSE06 the program warned of a possible lower state, with a gap or unpaired spins, though true metals can get that warning too. None was searched for. In r²SCAN its ρλ differs 2.9-fold between directions, so a polycrystal's Hall coefficient can lie far from this mean.", "r²SCAN": 2.83, "PBEsol": 2.76, "LAK": 2.85, "HSE06": 2.67, "r²SCAN with spin–orbit coupling": 2.81}, {"member": "ScRhGe (Pnma)", "note": "The mean Hall coefficient's sign depends on the scattering: r²SCAN's for equal paths is the opposite of that for equal times, and so may be wrong. In r²SCAN its bands' parts of the mean Hall coefficient for equal paths nearly cancel, so unequal scattering could change even its sign.", "r²SCAN": -0.11, "PBEsol": -0.018, "LAK": -0.28, "HSE06": -1.38, "r²SCAN with spin–orbit coupling": -0.09}, {"member": "ScIrGe (Pnma)", "note": "In HSE06 its Fermi surface is small, so a slight shift of its bands or slight doping could change these values greatly. The mean Hall coefficient's sign depends on the scattering: r²SCAN's for equal paths is the opposite of that for equal times, and so may be wrong. In r²SCAN its bands' parts of the mean Hall coefficient for equal paths nearly cancel, so unequal scattering could change even its sign.", "r²SCAN": -2.75, "PBEsol": -1.82, "LAK": -3.4, "HSE06": 7.31, "r²SCAN with spin–orbit coupling": -2.98}, {"member": "ScPtGe (Pnma)", "note": "In HSE06 the program warned of a possible lower state, with a gap or unpaired spins, though true metals can get that warning too. None was searched for. In r²SCAN its ρλ differs 2.5-fold between directions, so a polycrystal's Hall coefficient can lie far from this mean.", "r²SCAN": 2.47, "PBEsol": 2.29, "LAK": 2.57, "HSE06": 2.68, "r²SCAN with spin–orbit coupling": 2.53}], "agreement": {"margin": 0.05, "all methods": {"on_each_member's_sign": {"agree": 2, "disagree": 1, "too_close_to_tell": 1}, "on_each_pair's_order": {"agree": 2, "disagree": 3, "too_close_to_tell": 1}}, "PBEsol against r²SCAN": {"on_each_member's_sign": {"agree": 3, "disagree": 0, "too_close_to_tell": 1}, "on_each_pair's_order": {"agree": 6, "disagree": 0}, "mean_difference": 0.193, "mean_absolute_difference_as_percent_of_the_mean_size": 15.6, "mean_absolute_difference_in_changes_between_members_as_percent_of_their_mean_size": 18.1}, "LAK against r²SCAN": {"on_each_member's_sign": {"agree": 4, "disagree": 0}, "on_each_pair's_order": {"agree": 6, "disagree": 0}, "mean_difference": -0.175, "mean_absolute_difference_as_percent_of_the_mean_size": 11.5, "mean_absolute_difference_in_changes_between_members_as_percent_of_their_mean_size": 12.6}, "HSE06 against r²SCAN": {"on_each_member's_sign": {"agree": 3, "disagree": 1}, "on_each_pair's_order": {"agree": 2, "disagree": 3, "too_close_to_tell": 1}, "mean_difference": 2.21, "mean_absolute_difference_as_percent_of_the_mean_size": 143.4, "mean_absolute_difference_in_changes_between_members_as_percent_of_their_mean_size": 177.8}, "r²SCAN with spin–orbit coupling against r²SCAN": {"on_each_member's_sign": {"agree": 4, "disagree": 0}, "on_each_pair's_order": {"agree": 6, "disagree": 0}, "mean_difference": -0.0425, "mean_absolute_difference_as_percent_of_the_mean_size": 4.0, "mean_absolute_difference_in_changes_between_members_as_percent_of_their_mean_size": 4.7}}}, {"quantity": "the mean weak-field Hall coefficient at 295 K, for equal relaxation times, in 1e-10 m³/C", "methods_and_checks": ["Plane-wave PAW DFT, on perfect crystals at zero pressure, some of which may really be disordered, or stable only at another pressure or temperature. The main method is r²SCAN. Every method takes the main one's 0 K lattice. The transport is semiclassical, and the scattering isn't calculated: all states are assumed to have equal times. The mean is a third of the Hall tensor's trace, and is negative for electrons. Our Hall coefficients missed their lab check, which was fixed beforehand for equal paths. In 15 nonmagnetic compounds at room temperature, two of them silicides and none an aluminide, the main method's differed from the measured ones by a median 59%, with one sign wrong, and 5 of 14 elements' signs were wrong too. For equal times the compounds' differed by 57%, with no sign wrong. With the phonons' own scattering they differed by 39%, with no sign wrong, in the 14 that gave a value. Most of the measurements are of films or were read off figures, and three doubtful ones were left out. Other studies of three of our worst misses, which we looked for only afterwards, differ from those used by up to tenfold and lie nearer to ours, so these figures may overstate our errors up to twofold."], "members": [{"member": "ScNiGe (Pnma)", "note": "In HSE06 the program warned of a possible lower state, with a gap or unpaired spins, though true metals can get that warning too. None was searched for. In r²SCAN its ρλ differs 2.9-fold between directions, so a polycrystal's Hall coefficient can lie far from this mean.", "r²SCAN": 3.29, "PBEsol": 3.09, "LAK": 3.2, "HSE06": 3.0, "r²SCAN with spin–orbit coupling": 3.35}, {"member": "ScRhGe (Pnma)", "note": "The mean Hall coefficient's sign depends on the scattering: r²SCAN's for equal paths is the opposite of that for equal times, and so may be wrong. In r²SCAN its bands' parts of the mean Hall coefficient for equal paths nearly cancel, so unequal scattering could change even its sign.", "r²SCAN": 1.19, "PBEsol": 0.65, "LAK": 1.21, "HSE06": 3.39, "r²SCAN with spin–orbit coupling": 1.31}, {"member": "ScIrGe (Pnma)", "note": "In HSE06 its Fermi surface is small, so a slight shift of its bands or slight doping could change these values greatly. The mean Hall coefficient's sign depends on the scattering: r²SCAN's for equal paths is the opposite of that for equal times, and so may be wrong. In r²SCAN its bands' parts of the mean Hall coefficient for equal paths nearly cancel, so unequal scattering could change even its sign.", "r²SCAN": 6.5, "PBEsol": 4.76, "LAK": 7.72, "HSE06": 63.9, "r²SCAN with spin–orbit coupling": 8.01}, {"member": "ScPtGe (Pnma)", "note": "In HSE06 the program warned of a possible lower state, with a gap or unpaired spins, though true metals can get that warning too. None was searched for. In r²SCAN its ρλ differs 2.5-fold between directions, so a polycrystal's Hall coefficient can lie far from this mean.", "r²SCAN": 4.04, "PBEsol": 3.83, "LAK": 4.03, "HSE06": 3.93, "r²SCAN with spin–orbit coupling": 3.64}], "agreement": {"margin": 0.05, "all methods": {"on_each_member's_sign": {"agree": 4, "disagree": 0}, "on_each_pair's_order": {"agree": 5, "disagree": 1}}, "PBEsol against r²SCAN": {"on_each_member's_sign": {"agree": 4, "disagree": 0}, "on_each_pair's_order": {"agree": 6, "disagree": 0}, "mean_difference": -0.673, "mean_absolute_difference_as_percent_of_the_mean_size": 17.9, "mean_absolute_difference_in_changes_between_members_as_percent_of_their_mean_size": 29.7}, "LAK against r²SCAN": {"on_each_member's_sign": {"agree": 4, "disagree": 0}, "on_each_pair's_order": {"agree": 6, "disagree": 0}, "mean_difference": 0.285, "mean_absolute_difference_as_percent_of_the_mean_size": 8.9, "mean_absolute_difference_in_changes_between_members_as_percent_of_their_mean_size": 23.7}, "HSE06 against r²SCAN": {"on_each_member's_sign": {"agree": 4, "disagree": 0}, "on_each_pair's_order": {"agree": 5, "disagree": 1}, "mean_difference": 14.8, "mean_absolute_difference_as_percent_of_the_mean_size": 399.5, "mean_absolute_difference_in_changes_between_members_as_percent_of_their_mean_size": 1051.4}, "r²SCAN with spin–orbit coupling against r²SCAN": {"on_each_member's_sign": {"agree": 4, "disagree": 0}, "on_each_pair's_order": {"agree": 6, "disagree": 0}, "mean_difference": 0.323, "mean_absolute_difference_as_percent_of_the_mean_size": 13.9, "mean_absolute_difference_in_changes_between_members_as_percent_of_their_mean_size": 34.7}}}, {"quantity": "the transverse magnetoresistance at 295 K, in 10 T and for a path of 10 nm, in %", "methods_and_checks": ["Plane-wave PAW DFT, on perfect crystals at zero pressure, some of which may really be disordered, or stable only at another pressure or temperature. The main method is r²SCAN. Every method takes the main one's 0 K lattice. The transport is semiclassical, and the scattering isn't calculated: all states are assumed to have equal paths. It's a mean over three axes at right angles, and has no lab check."], "members": [{"member": "ScNiGe (Pnma)", "note": "In HSE06 the program warned of a possible lower state, with a gap or unpaired spins, though true metals can get that warning too. None was searched for.", "r²SCAN": 1.7, "PBEsol": 1.8, "LAK": 1.6, "HSE06": 1.5, "r²SCAN with spin–orbit coupling": 2.6}, {"member": "ScRhGe (Pnma)", "r²SCAN": 0.73, "PBEsol": 0.77, "LAK": 0.75, "HSE06": 0.84, "r²SCAN with spin–orbit coupling": 0.96}, {"member": "ScIrGe (Pnma)", "note": "In HSE06 its Fermi surface is small, so a slight shift of its bands or slight doping could change these values greatly.", "r²SCAN": 1.1, "PBEsol": 0.91, "LAK": 1.2, "HSE06": 2.1, "r²SCAN with spin–orbit coupling": 1.4}, {"member": "ScPtGe (Pnma)", "note": "In HSE06 the program warned of a possible lower state, with a gap or unpaired spins, though true metals can get that warning too. None was searched for.", "r²SCAN": 2.2, "PBEsol": 2.3, "LAK": 2.1, "HSE06": 2.0, "r²SCAN with spin–orbit coupling": 3.0}], "agreement": {"margin": 0.01, "all methods": {"on_each_member's_sign": {"agree": 4, "disagree": 0}, "on_each_pair's_order": {"agree": 4, "disagree": 2}}, "PBEsol against r²SCAN": {"on_each_member's_sign": {"agree": 4, "disagree": 0}, "on_each_pair's_order": {"agree": 6, "disagree": 0}, "mean_difference": 0.0125, "mean_absolute_difference_as_percent_of_the_mean_size": 7.5, "mean_absolute_difference_in_changes_between_members_as_percent_of_their_mean_size": 18.6}, "LAK against r²SCAN": {"on_each_member's_sign": {"agree": 4, "disagree": 0}, "on_each_pair's_order": {"agree": 6, "disagree": 0}, "mean_difference": -0.02, "mean_absolute_difference_as_percent_of_the_mean_size": 5.6, "mean_absolute_difference_in_changes_between_members_as_percent_of_their_mean_size": 14.4}, "HSE06 against r²SCAN": {"on_each_member's_sign": {"agree": 4, "disagree": 0}, "on_each_pair's_order": {"agree": 4, "disagree": 2}, "mean_difference": 0.177, "mean_absolute_difference_as_percent_of_the_mean_size": 26.4, "mean_absolute_difference_in_changes_between_members_as_percent_of_their_mean_size": 78.0}, "r²SCAN with spin–orbit coupling against r²SCAN": {"on_each_member's_sign": {"agree": 4, "disagree": 0}, "on_each_pair's_order": {"agree": 6, "disagree": 0}, "mean_difference": 0.557, "mean_absolute_difference_as_percent_of_the_mean_size": 38.9, "mean_absolute_difference_in_changes_between_members_as_percent_of_their_mean_size": 50.1}}}]}